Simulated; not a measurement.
{"title": "K dissolved in Ni₂Si", "series": ["Guests in Ni₂Si, on the Ni site", "Guests in Ni₂Si, on the Si site", "K in silicides, on a metal's site", "K in silicides, on a non-metal's site"], "method": "Plane-wave PAW DFT in our DFT code, in a neutral periodic cell of the ideal crystal, of fixed size, at 0 K, with no zero-point energy or spin–orbit coupling. The learned potential PET-OMat-S 1.0 proposed starting structures, and gives none of the values. r²SCAN relaxed them with quicker settings: a 2×2×2 k-mesh, a smearing of 0.2 eV, coarser grids, larger cores for a host's late metals, and plane waves that fade out around 390 eV. r²SCAN's energies are single points at those structures, on a 7×7×6 mesh (interpolated from a coarser one) with that cutoff at 510 eV and a search for lower electronic and magnetic states, and are extrapolated from a smearing of 0.1 eV to none. PBEsol, RPBE and optB86b-vdW gave single points on the coarse mesh, with spin only where r²SCAN has moments and with those structures stretched to each one's own lattice, and take r²SCAN's correction for the mesh.", "definitions": "A solution energy is that of putting one guest atom in the crystal, and is positive where that costs energy. The guest comes from body-centred cubic K. A removed host atom goes to a reservoir at either of two limits. Each is where the host meets that pure element (face-centred cubic Ni; diamond-cubic Si) or, if that comes first, where the other element's vacancies cost nothing. Each method has its own limits, which are named as in r²SCAN. These are outer bounds, which ignore antisites, the host's other compounds and any that the guest would form. A relaxation volume is by how much the defect would swell the crystal at a fixed shape (which the bulk modulus also assumes), from the cell's pressure. The strain energy is roughly what that swelling would take off the solution energy, and hasn't been taken off. A route's highest saddle includes the making of any vacancy, and so is its activation energy in equilibrium, along its easiest direction. Routes and sites that aren't listed aren't compared, and may be lower.", "known_errors": "These solution energies haven't been checked against measurements. In compounds, activation energies were on average 51% off the measured ones, and 9 of 10 were too high. That misses our mark for the values. In tests, a final mesh 1.6 times as dense moved 9 solution energies by 0.03 eV on average (0.9% of their size, and 0.06 eV at most). Cells of twice the size moved 15 solution energies by 0.05 eV on average (1.4% of their size, and 0.19 eV at most). VASP in our DFT code's place moved 9 solution energies by 0.01 eV on average (0.3% of their size, and 0.03 eV at most).", "doubts": ["Some of these results are doubtful; see the notes after them."], "host": {"name": "Ni₂Si", "structure": "Co₂Si type", "space_group": "Pnma (62)", "r²SCAN lattice constants, Å": [4.93, 3.698, 7.01], "r²SCAN bulk modulus, GPa": 219, "supercell": "96 sites, at least 10.19 Å from their images", "formation energy, eV per atom": {"r²SCAN": -0.53, "PBEsol": -0.62, "RPBE": -0.51, "optB86b-vdW": -0.54}, "r²SCAN mean Bader charges, e": {"Ni": -0.28, "Si": 0.56}, "r²SCAN chemical potentials, in eV from the pure elements'": {"Ni-rich": {"Ni": 0.0, "Si": -1.58}, "Si-rich": {"Ni": -0.79, "Si": 0.0}}}, "sites": {"on the Ni site": {"solution energy, eV": {"against pure Ni": {"r²SCAN": 6.48, "PBEsol": 6.31, "RPBE": 6.11, "optB86b-vdW": 5.8}, "Ni-rich": {"r²SCAN": 6.48, "PBEsol": 6.31, "RPBE": 6.11, "optB86b-vdW": 5.8}, "Si-rich": {"r²SCAN": 5.69, "PBEsol": 5.38, "RPBE": 5.34, "optB86b-vdW": 5.0}}, "agreement": "r²SCAN, PBEsol, RPBE and optB86b-vdW put its value against pure Ni from 5.80 to 6.48 eV, a spread of 10% of r²SCAN's value.", "in r²SCAN": {"guest's nearest atoms' distances, Å": {"Si": [2.63, 2.63, 2.68, 2.74, 2.74, 3.29], "Ni": [2.65, 2.65, 2.67, 2.67, 2.73, 2.77, 2.77, 2.8, 3.24, 3.24]}, "guest's Bader charge, e": 0.5, "guest's Bader volume, Å³": 11.6, "guest's moment, μB": 0.0, "relaxation volume, Å³": 18.2, "those distances in the perfect crystal, Å": {"Si": [2.32, 2.32, 2.39, 2.55, 2.55], "Ni": [2.54, 2.54, 2.54, 2.54, 2.56, 2.61, 2.69, 2.69]}, "guest's distance from the site, Å": 0.07, "largest move of a host atom, Å": 0.39, "strain energy of the fixed cell, eV": 0.22, "atoms around the guest (x y z from it, Å)": "Si -1.63 1.97 -0.63; Si -1.63 -1.97 -0.63; Ni 1.58 1.87 -1.01; Ni 1.58 -1.87 -1.01; Ni 0.71 0.00 2.57; Ni 2.57 0.00 0.74; Si 1.06 0.00 -2.46; Ni -2.64 0.00 0.67; Si 1.33 1.94 1.40; Si 1.33 -1.94 1.40; Ni -1.12 -1.90 1.67; Ni -1.12 1.90 1.67; Ni -2.15 0.00 -1.80; Ni -0.47 -1.75 -2.68; Ni -0.47 1.75 -2.68; Si -1.60 0.00 2.87", "each Wyckoff site's energy over the lowest, with the quicker settings, eV": [["4c", 0.0], ["4c", 0.55]]}}, "on the Si site": {"solution energy, eV": {"against pure Si": {"r²SCAN": 6.19, "PBEsol": 6.23, "RPBE": 5.93, "optB86b-vdW": 5.58}, "Ni-rich": {"r²SCAN": 4.61, "PBEsol": 4.36, "RPBE": 4.39, "optB86b-vdW": 3.97}, "Si-rich": {"r²SCAN": 6.19, "PBEsol": 6.23, "RPBE": 5.93, "optB86b-vdW": 5.58}}, "agreement": "r²SCAN, PBEsol, RPBE and optB86b-vdW put its value against pure Si from 5.58 to 6.23 eV, a spread of 11% of r²SCAN's value.", "in r²SCAN": {"guest's nearest atoms' distances, Å": {"Ni": [2.48, 2.48, 2.58, 2.58, 2.58, 2.59, 2.59, 2.75, 2.75, 2.79, 3.13], "Si": [3.09, 3.13, 3.14, 3.14]}, "guest's Bader charge, e": 0.5, "guest's Bader volume, Å³": 11.8, "guest's moment, μB": 0.0, "relaxation volume, Å³": 14.6, "those distances in the perfect crystal, Å": {"Ni": [2.29, 2.29, 2.29, 2.3, 2.32, 2.32, 2.39, 2.55, 2.55, 2.68]}, "guest's distance from the site, Å": 0.13, "largest move of a host atom, Å": 0.34, "strain energy of the fixed cell, eV": 0.14, "atoms around the guest (x y z from it, Å)": "Ni 0.62 -2.08 1.21; Ni 0.62 2.08 1.21; Ni -0.96 0.00 2.39; Ni -0.21 0.00 -2.57; Ni 2.58 0.00 0.21; Ni -1.38 -2.03 -0.82; Ni -1.38 2.04 -0.82; Ni 1.20 -1.99 -1.47; Ni 1.20 1.99 -1.47; Ni -2.77 0.00 0.28; Si 2.29 0.00 -2.08; Ni 1.61 0.00 2.69; Si -2.43 0.00 -1.98; Si -2.07 -1.85 1.46; Si -2.07 1.85 1.46"}}}, "compared": {"Ni-rich": {"lowest of these sites": {"r²SCAN": "Si site", "PBEsol": "Si site", "RPBE": "Si site", "optB86b-vdW": "Si site"}, "each route's highest saddle over the guest on its lowest site, eV": {"by Ni vacancies": {"r²SCAN": 4.05, "PBEsol": 4.29, "RPBE": 3.75, "optB86b-vdW": 4.01}}}, "Si-rich": {"lowest of these sites": {"r²SCAN": "Ni site", "PBEsol": "Ni site", "RPBE": "Ni site", "optB86b-vdW": "Ni site"}, "each route's highest saddle over the guest on its lowest site, or in a pair with a vacancy where that lies lower, eV": {"by Ni vacancies": {"r²SCAN": 1.96, "PBEsol": 1.85, "RPBE": 1.63, "optB86b-vdW": 1.66}}, "such a pair's depth under the lowest site, with its vacancy paid for and with no clusters, eV": {"on Ni sites": {"r²SCAN": 0.58, "PBEsol": 0.46, "RPBE": 0.38, "optB86b-vdW": 0.29}}}}, "notes_on_the_results": {"doubts": ["The route by Ni vacancies has doubts, which its own record lists."]}, "run_times": ["r²SCAN relaxation of the perfect supercell, in our DFT code (96 atoms): 31 s on 16 vCPUs (AMD EPYC).", "r²SCAN single points at the full cutoff, on the fine mesh with a search for lower electronic states, and on the coarse mesh, in our DFT code, 3 runs (96 atoms): 29 s each on one H100.", "single points in PBEsol, RPBE, optB86b-vdW, in our DFT code, 3 runs (96 atoms): 10 to 16 s each on one H100.", "relaxations of a reference crystal or molecule in each functional, in our DFT code, 8 runs (1 to 12 atoms): 6 to 52 s each on 8 vCPUs (AMD EPYC).", "a search for single sites' forms with the learned potential PET-OMat-S 1.0, which only proposes structures, 2 runs (96 atoms): 46 to 71 s each on 4 vCPUs (AMD EPYC).", "r²SCAN relaxations of one site, in our DFT code, 2 runs (96 atoms): 48 to 99 s each on 8 vCPUs (AMD EPYC 9755)."]}